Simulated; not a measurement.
{"formula": "HgGa2SeS3", "space_group": "P1", "property": "band gap", "method": {"name": "HSE06, without phonons or spin–orbit coupling, but for the values that name the coupling", "program": "dft", "known_error": "In our tests on 150 semiconductors to which it gave 1 to 4 eV, HSE06 missed the measured gap by 0.3 eV on average, and was up to about 1 eV too narrow in ionic ones."}, "notes": ["The change that spin–orbit coupling makes to the gap is from HSE06 made self-consistent with it."], "structure": {"cell": {"a": 5.615, "b": 5.678, "c": 6.495, "alpha": 114.86, "beta": 114.82, "gamma": 90.84}, "sites": [["Hg", "1a", 0, 0, 0], ["Ga", "1a", 0.2457, 0.7428, 0.4947], ["Ga", "1a", 0.4991, 0.5069, 0.0026], ["Se", "1a", 0.5983, 0.1395, 0.7122], ["S", "1a", 0.1402, 0.6011, 0.7341], ["S", "1a", 0.401, 0.4105, 0.2703], ["S", "1a", 0.8695, 0.8582, 0.2719]], "relaxed_in": "r²SCAN", "starting_structure": "a calculated one from the Open Quantum Materials Database"}, "values": {"band_gap_eV": 2.38, "gap_type": "direct", "valence_top_at": "Γ", "conduction_bottom_at": "Γ", "least_direct_gap_eV": 2.38, "band_gap_with_spin_orbit_eV": 2.35, "least_direct_gap_with_spin_orbit_eV": 2.35}, "ground_state": {"method": "r²SCAN", "program": "dft", "energy_above_hull_meV_per_atom": 3, "band_gap_eV": 1.83, "band_gap_with_spin_orbit_eV": 1.8, "magnetic_order": "none"}, "run_times": {"this_property": ["HSE06 single point with band energies (7 atoms, 4×4×4 k-mesh, bands at 4 k-points): 64 s on 16 vCPUs (Intel Xeon).", "HSE06 single point (7 atoms, 3×3×3 k-mesh): 12 s on 16 vCPUs (Intel Xeon).", "HSE06+SOC single point (7 atoms, 3×3×3 k-mesh): 64 s on 16 vCPUs (Intel Xeon).", "Together these used 37 vCPU-minutes."]}}